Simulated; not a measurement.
{"formula": "Na6Au7Cd16", "space_group": "Fm-3m", "property": "plasma frequency and Fermi velocity", "method": {"name": "r²SCAN", "program": "The DFT code and BoltzTraP2 26.3.1", "known_error": "In our tests on 28 metals, its plasma frequencies missed the measured ones by 13% in the median and were mostly too high, most of all in the magnets Fe and FeSn, at 1.7 and 2.6 times the measured."}, "notes": ["BoltzTraP2 interpolated the bands from 1540 irreducible k-points. The sums over the Fermi surface are at 300 K, without spin–orbit coupling. The plasma frequency is Drude's, unscreened. All electrons are taken to have one mean free path λ, which isn't calculated. Correlations that make electrons heavier are left out."], "values": {"plasma_frequency_eV": 3.96, "rms_fermi_velocity_1e5_m_per_s": 6.16, "resistivity_times_mean_free_path_1e-16_ohm_m2": 21.4}, "structure": {"cell": {"a": 13.64}, "sites": [["Na", "24e", 0.2891, 0, 0], ["Au", "4a", 0, 0, 0], ["Au", "24d", 0, 0.25, 0.25], ["Cd", "32f", 0.1191, 0.1191, 0.1191], ["Cd", "32f", 0.3364, 0.3364, 0.3364]], "relaxed_in": "r²SCAN", "starting_structure": "a measured one from the Crystallography Open Database"}, "ground_state": {"method": "r²SCAN", "program": "dft", "energy_above_hull_meV_per_atom": 0, "magnetic_order": "none"}, "notes_on_the_results": {"notes": ["On their own k-mesh, these sums have 0.34 states per eV and atom at the Fermi level."]}, "run_times": {"this_property": ["r²SCAN single point with band energies, 14 runs (29 atoms, 4×4×4 k-mesh): from 11 s (bands at 20 k-points) to 9.6 min (bands at 320 k-points) on 16 vCPUs, summing to 42 min.", "BoltzTraP2, band interpolation and Boltzmann transport, 7 runs (29 atoms): from 3 s (7 bands, 10 irreducible k-points) to 46 s (8 bands, 1,540 irreducible k-points) on 4 vCPUs (AMD EPYC), summing to 89 s.", "Together these used 11 vCPU-hours."]}}